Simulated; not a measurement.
{"formula": "Ba2NCl", "space_group": "R-3m", "property": "spin–orbit splittings at the band edges", "method": {"name": "r²SCAN with spin–orbit coupling", "program": "dft", "known_error": "In our tests on 11 semiconductors with no atom heavier than tellurium, r²SCAN's split-off energies were typically 5% under the measured ones (in Carrier and Wei, arXiv:cond-mat/0403409), while its gaps are usually too narrow, and its spin splittings have had only one test against measurement (Sakano et al., arXiv:1205.3005)."}, "notes": ["The bands, and so the gap, were made self-consistent with spin–orbit coupling, with no atom moved.", "The crystal has an inversion, which with time reversal keeps every level twofold, so no band's spins are split.", "Coordinates of k are in the reciprocal axes of the conventional cell.", "The remaining notes are on the crystal's structure and ground state.", "The gap in r²SCAN+rVV10 is typically 20 to 30% too narrow, by our tests."], "values": {"r²SCAN_gap_without_the_coupling_eV": 1.21, "r²SCAN_gap_with_the_coupling_eV": 1.2, "valence_top_at": "zone-boundary point k = (0, 0.5, 1)", "conduction_bottom_at": "zone-boundary point k = (0, 0.5, 1)", "valence_spin_splitting_meV": 0, "valence_spin_splitting_coefficient_α_eV_Å": 0, "conduction_spin_splitting_meV": 0, "conduction_spin_splitting_coefficient_α_eV_Å": 0}, "structure": {"cell": {"a": 4.075, "c": 22.747}, "sites": [["Ba", "6c", 0, 0, 0.2686], ["N", "3a", 0, 0, 0], ["Cl", "3b", 0, 0, 0.5]], "relaxed_in": "r²SCAN+rVV10", "starting_structure": "a calculated one from the Materials Project"}, "ground_state": {"method": "r²SCAN+rVV10", "program": "dft", "energy_above_hull_meV_per_atom": 0, "magnetic_order": "none"}, "notes_on_the_results": {"notes": ["Without the coupling, neither edge is a threefold level that lies clear of the other bands, so no split-off energy is given."]}, "run_times": {"this_property": ["r²SCAN single point, 2 runs (4 atoms): 4 s (100 k-points) and 5 s (392 k-points) on 4 vCPUs (AMD EPYC).", "r²SCAN single point with band energies, 2 runs (4 atoms, 100 k-points): 3 s (bands at 68 k-points) and 4 s (bands at 5 k-points) on 4 vCPUs (AMD EPYC).", "r²SCAN+SOC single point with band energies (4 atoms, 100 k-points, with a search for the band edges over many further k-points): 7 s on 16 vCPUs (AMD EPYC).", "Together these used 2.9 vCPU-minutes."]}}